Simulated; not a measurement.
{"formula": "C13H11N3O3S", "space_group": "C2", "property": "electric field gradients and quadrupole couplings", "method": {"name": "r²SCAN+rVV10", "program": "dft", "known_error": "In our tests on 74 crystals, 83 quadrupole couplings of various elements lay typically 10% from the measured ones, and within 25% four times in five, though small ones can be far off."}, "notes": ["The gradients are for atoms at rest. Vzz is the tensor's principal value of largest size. A coupling is the size of eQVzz/h, for the isotope's tabulated quadrupole moment Q (Stone, IAEA, INDC(NDS)-0833, 2021). A site's number counts its element's sites in the structure's order.", "Our tests had no ²H, and no ¹⁴N in a molecule. Where water or a CH₃, NH₃ or NH₄ group turns, a measured coupling is an average, and can be far smaller."], "caution": "Some of these results are doubtful; see the notes after them.", "values": {"sites": {"C1": {"Vzz_1e21_V_per_m2": -2.82, "asymmetry": 0.84}, "C2": {"Vzz_1e21_V_per_m2": 2.19, "asymmetry": 0.76}, "C3": {"Vzz_1e21_V_per_m2": -1.43, "asymmetry": 0.12}, "C4": {"Vzz_1e21_V_per_m2": 3.76, "asymmetry": 0.17}, "C5": {"Vzz_1e21_V_per_m2": 4.67, "asymmetry": 0.07}, "C6": {"Vzz_1e21_V_per_m2": 2.32, "asymmetry": 0.42}, "C7": {"Vzz_1e21_V_per_m2": 1.66, "asymmetry": 0.55}, "C8": {"Vzz_1e21_V_per_m2": 5.28, "asymmetry": 0.05}, "C9": {"Vzz_1e21_V_per_m2": -2.57, "asymmetry": 0.59}, "C10": {"Vzz_1e21_V_per_m2": 2.85, "asymmetry": 0.13}, "C11": {"Vzz_1e21_V_per_m2": -2.95, "asymmetry": 0.37}, "C12": {"Vzz_1e21_V_per_m2": -2.96, "asymmetry": 0.39}, "C13": {"Vzz_1e21_V_per_m2": 2.76, "asymmetry": 0.32}, "H1": {"Vzz_1e21_V_per_m2": 2.71, "asymmetry": 0.08, "isotope": "2H", "quadrupole_coupling_size_MHz": 0.187, "highest_NQR_line_MHz": 0.144}, "H2": {"Vzz_1e21_V_per_m2": 2.82, "asymmetry": 0.08, "isotope": "2H", "quadrupole_coupling_size_MHz": 0.195, "highest_NQR_line_MHz": 0.15}, "H3": {"Vzz_1e21_V_per_m2": 2.97, "asymmetry": 0.11, "isotope": "2H", "quadrupole_coupling_size_MHz": 0.205, "highest_NQR_line_MHz": 0.159}, "H4": {"Vzz_1e21_V_per_m2": 2.75, "asymmetry": 0.03, "isotope": "2H", "quadrupole_coupling_size_MHz": 0.19, "highest_NQR_line_MHz": 0.144}, "H5": {"Vzz_1e21_V_per_m2": 2.68, "asymmetry": 0.11, "isotope": "2H", "quadrupole_coupling_size_MHz": 0.185, "highest_NQR_line_MHz": 0.144}, "H6": {"Vzz_1e21_V_per_m2": 2.79, "asymmetry": 0.09, "isotope": "2H", "quadrupole_coupling_size_MHz": 0.193, "highest_NQR_line_MHz": 0.149}, "H7": {"Vzz_1e21_V_per_m2": 2.77, "asymmetry": 0.09, "isotope": "2H", "quadrupole_coupling_size_MHz": 0.192, "highest_NQR_line_MHz": 0.148}, "H8": {"Vzz_1e21_V_per_m2": 2.71, "asymmetry": 0.08, "isotope": "2H", "quadrupole_coupling_size_MHz": 0.187, "highest_NQR_line_MHz": 0.144}, "H9": {"Vzz_1e21_V_per_m2": 2.75, "asymmetry": 0.07, "isotope": "2H", "quadrupole_coupling_size_MHz": 0.19, "highest_NQR_line_MHz": 0.146}, "H10": {"Vzz_1e21_V_per_m2": 2.7, "asymmetry": 0.09, "isotope": "2H", "quadrupole_coupling_size_MHz": 0.186, "highest_NQR_line_MHz": 0.144}, "H11": {"Vzz_1e21_V_per_m2": 2.72, "asymmetry": 0.09, "isotope": "2H", "quadrupole_coupling_size_MHz": 0.188, "highest_NQR_line_MHz": 0.145}, "O1": {"Vzz_1e21_V_per_m2": -14.7, "asymmetry": 0.09, "isotope": "17O", "quadrupole_coupling_size_MHz": 9.1, "highest_NQR_line_MHz": 2.73}, "O2": {"Vzz_1e21_V_per_m2": 17.8, "asymmetry": 0.65, "isotope": "17O", "quadrupole_coupling_size_MHz": 11.0, "highest_NQR_line_MHz": 3.08}, "O3": {"Vzz_1e21_V_per_m2": 18.0, "asymmetry": 0.81, "isotope": "17O", "quadrupole_coupling_size_MHz": 11.1, "highest_NQR_line_MHz": 3.04}, "N1": {"Vzz_1e21_V_per_m2": -6.02, "asymmetry": 0.73, "Vzz_axis": "at 89° to its shortest bond (to N)", "isotope": "14N", "quadrupole_coupling_size_MHz": 2.97, "highest_NQR_line_MHz": 2.78}, "N2": {"Vzz_1e21_V_per_m2": -8.77, "asymmetry": 0.98, "isotope": "14N", "quadrupole_coupling_size_MHz": 4.34, "highest_NQR_line_MHz": 4.32}, "N3": {"Vzz_1e21_V_per_m2": -7.59, "asymmetry": 0.28, "Vzz_axis": "at 50° to its shortest bond (to C)", "isotope": "14N", "quadrupole_coupling_size_MHz": 3.75, "highest_NQR_line_MHz": 3.08}, "S": {"Vzz_1e21_V_per_m2": -21.5, "asymmetry": 0.85, "isotope": "33S", "quadrupole_coupling_size_MHz": 36.1, "highest_NQR_line_MHz": 20.1}}}, "structure": {"cell": {"a": 11.273, "b": 6.94, "c": 15.697, "beta": 100.71}, "sites": [["C", "4c", 0.0081, 0, 0.2467], ["C", "4c", 0.0358, 0.818, 0.7212], ["C", "4c", 0.085, 0.0071, 0.3971], ["C", "4c", 0.1018, 0.6943, 0.7779], ["C", "4c", 0.1176, 0.4632, 0.1085], ["C", "4c", 0.144, 0.4237, 0.6825], ["C", "4c", 0.1549, 0.5121, 0.7646], ["C", "4c", 0.1631, 1.0034, 0.0213], ["C", "4c", 0.1789, 0.2673, 0.412], ["C", "4c", 0.2004, 0.2514, 0.6731], ["C", "4c", 0.223, 0.418, 0.8379], ["C", "4c", 0.2205, 0.7405, 0.1727], ["C", "4c", 0.231, 0.6604, 0.2548], ["H", "4c", 0.0441, 0.4599, 0.145], ["H", "4c", 0.0861, 0.4137, 0.0426], ["H", "4c", 0.0906, 0.4899, 0.6257], ["H", "4c", 0.1157, 0.745, 0.8445], ["H", "4c", 0.0872, 0.0149, 0.055], ["H", "4c", 0.154, 0.8742, 0.9813], ["H", "4c", 0.1689, 0.1297, 0.9814], ["H", "4c", 0.1903, 0.3696, 0.1407], ["H", "4c", 0.1911, 0.1853, 0.6096], ["H", "4c", 0.1878, 0.5243, 0.2631], ["H", "4c", 0.2325, 0.3866, 0.4425], ["O", "4c", 0.009, 0.0625, 0.8265], ["O", "4c", 0.1604, 0.6546, 0.1001], ["O", "4c", 0.2249, 0.4993, 0.9163], ["N", "4c", 0.0767, 0.0931, 0.3188], ["N", "4c", 0.1371, 0.263, 0.3277], ["N", "4c", 0.1495, 0.1121, 0.4584], ["S", "4c", 0.0095, 0.7902, 0.3924]], "relaxed_in": "r²SCAN+rVV10", "starting_structure": "a measured one from the Crystallography Open Database"}, "ground_state": {"method": "r²SCAN+rVV10", "program": "dft", "energy_above_hull_meV_per_atom": 310, "magnetic_order": "none"}, "notes_on_the_results": {"notes": ["By Löwdin's projections, N1's p orbital along the axis of Vzz holds 1.46 electrons, and the two across it 1.15 each on average; N2's p orbital along the axis of Vzz holds 1.53 electrons, and the two across it 1.12 each on average; N3's p orbital along the axis of Vzz holds 1.57 electrons, and the two across it 1.18 each on average. These counts move charge from anions to cations, so they compare only between sites with like neighbours, and to about 0.03 electron. In our tests such counts followed large changes of a gradient, but not always those of about 10%.", "Where the asymmetry is near 1, Vzz's sign and axis say little.", "The remaining notes are on the crystal's structure and ground state.", "Its volume ends 6% smaller than in the measured structure from which it began. The calculation leaves out thermal and zero-point expansion.", "In our tests on crystals of molecules, so narrow a gap in r²SCAN+rVV10 was typically 25 to 40% narrower than HSE06's, which may itself be too narrow."]}, "run_times": {"this_property": ["r²SCAN+rVV10 single point with electric field gradients (62 atoms, 72 k-points): 24 s on 16 vCPUs (AMD EPYC).", "r²SCAN+rVV10 single point (62 atoms, 72 k-points): 48 s on 16 vCPUs (AMD EPYC).", "Together these used 19 vCPU-minutes."]}}